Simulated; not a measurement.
{"formula": "BaCa2Ga2Ge2", "space_group": "Immm", "property": "plasma frequency and Fermi velocity", "method": {"name": "r²SCAN", "program": "The DFT code and BoltzTraP2 26.3.1", "known_error": "In our tests on 28 metals, its plasma frequencies missed the measured ones by 13% in the median and were mostly too high, most of all in the magnets Fe and FeSn, at 1.7 and 2.6 times the measured."}, "notes": ["BoltzTraP2 interpolated the bands from 214 irreducible k-points. The sums over the Fermi surface are at 300 K, without spin–orbit coupling. The plasma frequency is Drude's, unscreened. All electrons are taken to have one mean free path λ, which isn't calculated. Correlations that make electrons heavier are left out."], "values": {"plasma_frequency_eV": 2.59, "rms_fermi_velocity_1e5_m_per_s": 5.13, "resistivity_times_mean_free_path_1e-16_ohm_m2": 38.2, "lowest_plasma_frequency_eV": 1.11, "highest_plasma_frequency_eV": 3.44, "resistivity_times_mean_free_path_along_best_axis_1e-16_ohm_m2": 22.1, "resistivity_times_mean_free_path_along_worst_axis_1e-16_ohm_m2": 198}, "structure": {"cell": {"a": 4.191, "b": 4.782, "c": 18.424}, "sites": [["Ba", "2a", 0, 0, 0], ["Ca", "4j", 0.5, 0, 0.1854], ["Ga", "4i", 0, 0, 0.4307], ["Ge", "4j", 0.5, 0, 0.3527]], "relaxed_in": "r²SCAN", "starting_structure": "a calculated one, made by putting other elements into a structure from the Materials Project or the Crystallography Open Database and relaxing it with the learned potential PET-OMat"}, "ground_state": {"method": "r²SCAN", "program": "dft", "energy_above_hull_meV_per_atom": 8, "magnetic_order": "none"}, "notes_on_the_results": {"notes": ["The plasma frequency is 3.44 eV along a, 2.65 along b and 1.11 along c, with a root mean square of 2.59. On their own k-mesh, these sums have 0.26 states per eV and atom at the Fermi level.", "The resistivity times λ is 22.1 × 10⁻¹⁶ Ω m² along a, 35.5 along b and 198 along c, with a harmonic mean of 38.2."]}, "run_times": {"this_property": ["r²SCAN single point with band energies (7 atoms, 288 k-points, bands at 93 k-points): 23 s on 4 vCPUs (AMD EPYC).", "r²SCAN single point with band energies, 2 runs (7 atoms, 288 k-points): 10 s (bands at 214 k-points) and 20 s (bands at 320 k-points) on 16 vCPUs (AMD EPYC).", "BoltzTraP2, band interpolation and Boltzmann transport, 2 runs (7 atoms, 3 bands): 5 s (93 irreducible k-points) and 5 s (214 irreducible k-points) on 4 vCPUs (AMD EPYC).", "Together these used 10 vCPU-minutes."]}}